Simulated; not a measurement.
{"formula": "CsH2PO4", "space_group": "P2_1/m", "property": "lattice thermal conductivity", "of": {"temperature_K": 300}, "method": {"name": "harmonic phonons by finite displacements in r²SCAN", "program": "Our DFT code for the forces and phonopy 4.13 for the interpolation, with our own scripts for the force constants and sums", "known_error": "In our tests of r²SCAN, 11 of 136 crystals with a measured structure had an imaginary mode, and in 7 crystals whose lowest mode was at 20i to 73i cm⁻¹, VASP's lay within 9 cm⁻¹ of it."}, "notes": ["Wavevectors q are in the reciprocal axes of the conventional cell.", "The remaining notes are on the crystal's structure and ground state.", "A measured crystal that otherwise matches it is reported with a distortion to a lower symmetry, which the calculated one lacks.", "The gap in r²SCAN is typically 20 to 30% too narrow, by our tests."], "caution": "Some of these results are doubtful; see the notes after them.", "values": {"conductivity_W_per_m_K": null}, "structure": {"cell": {"a": 4.916, "b": 6.296, "c": 7.907, "beta": 108.39}, "sites": [["Cs", "2e", 0.4717, 0.25, 0.7341], ["H", "2a", 0, 0, 0], ["H", "2e", 0.676, 0.25, 0.3502], ["P", "2e", 0.028, 0.25, 0.2325], ["O", "2e", 0.3477, 0.25, 0.3191], ["O", "2e", 0.8908, 0.25, 0.3885], ["O", "4f", 0.0851, 0.5486, 0.8792]], "relaxed_in": "r²SCAN", "starting_structure": "a calculated one from the Materials Project"}, "ground_state": {"method": "r²SCAN", "program": "our DFT code", "energy_above_hull_meV_per_atom": 5, "magnetic_order": "none"}, "notes_on_the_results": {"notes": ["No conductivity was calculated, since the Boltzmann equation needs every phonon to be real.", "There are imaginary modes at 12 of the 12 wavevectors that were calculated. The lowest calculated mode is 778i cm⁻¹ at q = (0, 0, 1/2). It has 74% of its kinetic energy on H and 16% on P. H moves furthest. So the crystal would distort at 0 K, unless zero-point motion prevents it. Heat can make such a structure stable, which harmonic phonons can't show.", "The remaining notes are on the crystal's structure and ground state.", "The crystal lies 5 meV per atom above another structure of this formula, one from the Materials Project in space group P2_1/c."]}, "run_times": {"this_property": ["Our DFT code, r²SCAN single point, 33 runs (16 atoms, 64 k-points): 16 to 22 s each on 4 vCPUs (AMD EPYC), summing to 11 min.", "Our DFT code, r²SCAN single point, 150 runs: from 6 s (32 atoms, 32 k-points) to 26 s (64 atoms, 16 k-points) on 16 vCPUs, summing to 33 min.", "Our DFT code, r²SCAN DFPT permittivity and Born charges with their ground state (16 atoms, 54 k-points, further k-points of its own for the field's response): 13 s on 16 vCPUs (AMD EPYC).", "phonopy, phonon spectrum and thermal properties from given force constants (16 atoms): 5 s on 4 vCPUs (AMD EPYC).", "phonopy, phonon density of states from given force constants (16 atoms): 3 s on 4 vCPUs (AMD EPYC).", "Together these used 9.6 vCPU-hours."]}}